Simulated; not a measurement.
{"formula": "CsKNp2O7", "space_group": "P4/mmm", "property": "relaxed structure and formation energy", "method": {"name": "r²SCAN", "program": "dft", "known_error": "On compounds of Pa to Cm in our tests, with or without rVV10, it missed over 50 measured formation enthalpies by 0.07 to 0.08 eV per atom and 147 volumes by 2.2% on average."}, "notes": ["A learned potential took the relaxation's first steps, and DFT finished it. No distortion of lower symmetry was looked for, except any that an order of spins or orbitals brings, so the crystal may be unstable against one.", "The values with spin–orbit coupling rest on a further run, with no atom moved and the spins started along c. All the others leave it out. With Pa to Cm we haven't tested the coupling's effect on the formation energy against measurement, and it can differ much between functionals and between programs.", "The hull is built from a list of measured and predicted phases of these elements, in the same method. Most of those were relaxed by a learned potential and then loosely by DFT, which in a few left the potential's cell as it was.", "In our tests the cohesive energies of Th to Cm missed by up to 1 eV per atom.", "A label such as O1 counts that element's sites, in the structure's order.", "The formation energy is relative to bcc Cs, bcc K, α-Np and O₂ molecules.", "Our list of phases has no other structure of this formula, so none was compared.", "A partly filled 5f shell has several states in r²SCAN, and a calculation can end in one that is up to 0.1 eV per atom above the lowest, with another gap and another ranking of the magnetic orders.", "The moments on neptunium are the spins alone, without the orbital moment, which opposes the spin and is usually as large or larger. The real moments on neptunium, and their order, may be quite different, or they may vanish.", "Neptunium has no stable isotope, so this crystal is radioactive.", "Its gap is called direct or indirect in the zone of the magnetic cell, which is twice as large as the crystal's primitive cell and folds its bands. r²SCAN puts the filled 5f levels of neptunium too high and the empty ones too low, so the real gap may be much wider than r²SCAN's, as it was by 1.5 to 2 eV in our tests of three dioxides.", "With spin–orbit coupling a gap in r²SCAN is usually too narrow, so it needn't be nearer the real one than the gap without.", "r²SCAN can choose the wrong magnetic order, or give one to a crystal that really has none."], "values": {"formation_energy_eV_per_atom": -2.843, "energy_above_hull_meV_per_atom": 28, "cohesive_energy_eV_per_atom": 5.58, "band_gap_eV": 1.73, "gap_is_direct": false, "least_direct_gap_eV": 1.74, "density_g_per_cm3": 6.54, "volume_Å3_per_atom": 17.51, "magnetic_order": "antiferromagnetic", "kind_of_order_is_decided_in_this_method": true, "net_moment_μB_per_formula_unit": 0.0, "formation_energy_with_spin_orbit_eV_per_atom": -2.886, "band_gap_with_spin_orbit_eV": 1.19, "dimensions_of_bonding": 3, "is_polar": false, "nearest_neighbours_Å": {"Np–O": 1.85, "K–O": 2.91, "Cs–O": 3.32}, "neighbours": {"Cs": "8 O at 3.32 Å [distorted CsO₈ cube; 8 more O at 4.00 Å]", "K": "12 O (8 at 2.91 and 4 at 2.99 Å) [KO₁₂ cuboctahedron]", "Np": "6 O (1 at 1.85, 1 at 2.10 and 4 at 2.12 Å) [NpO₆ octahedron, uneven bonds]", "O1": "2 Np at 2.10 Å (180° apart) and 4 K at 2.99 Å", "O2": "1 Np at 1.85 Å and 4 Cs at 3.32 Å", "O3": "2 Np at 2.12 Å (174° apart) and 2 K at 2.91 Å"}, "shortest_distances_of_other_pairs_Å": {"K–Np": 3.65}, "lowest_mixture_of_other_formulas": [{"formula": "Cs2Np2O7", "space_group": "Pbam", "share_of_atoms": 0.5, "formation_energy_eV_per_atom": -2.848, "structure_is_by_analogy": true}, {"formula": "K2Np2O7", "space_group": "Imma", "share_of_atoms": 0.5, "formation_energy_eV_per_atom": -2.895, "structure_is_from": "Alexandria"}], "energy_above_that_mixture_meV_per_atom": 28}, "structure": {"cell": {"a": 4.225, "c": 10.79}, "sites": [["Cs", "1a", 0, 0, 0], ["K", "1b", 0, 0, 0.5], ["Np", "2h", 0.5, 0.5, 0.305], ["O", "1d", 0.5, 0.5, 0.5], ["O", "2h", 0.5, 0.5, 0.1332], ["O", "4i", 0, 0.5, 0.3147]], "relaxed_in": "r²SCAN", "before_relaxation": {"source": "a calculated one from the Alexandria database", "space_group": "P4/mmm", "cell": {"a": 4.253, "c": 11.022}, "sites": [["Cs", "1a", 0, 0, 0], ["K", "1b", 0, 0, 0.5], ["Np", "2h", 0.5, 0.5, 0.307], ["O", "1d", 0.5, 0.5, 0.5], ["O", "2h", 0.5, 0.5, 0.1362], ["O", "4i", 0, 0.5, 0.316]]}}, "notes_on_the_results": {"notes": ["Through its 6 O, Np shares corners with 5 Np (Np–O–Np 174 to 180°). That count leaves out Cs and K."]}, "run_times": {"relaxation_and_ground_state": ["The learned potential PET-OMat, first guess at the structure, which DFT may not use (11 atoms): 10 s on 4 vCPUs (AMD EPYC).", "r²SCAN single point, 16 runs: from 10 s (11 atoms, 64 k-points, light settings) to 64 s (11 atoms, 196 k-points, spin-polarised) on 4 vCPUs (Intel Xeon), summing to 10 min.", "r²SCAN single point, 13 runs (spin-polarised): from 15 s (11 atoms, 64 k-points, light settings) to 39 s (22 atoms, 100 k-points) on 16 vCPUs (Intel Xeon), summing to 5.4 min.", "r²SCAN relaxation (11 atoms, 64 k-points, spin-polarised, 6 steps): 76 s on 4 vCPUs (Intel Xeon).", "r²SCAN single point with band energies, 7 runs (22 atoms, spin-polarised): from 24 s (16 k-points, bands at 15 k-points) to 49 s (100 k-points, bands at 14 k-points) on 16 vCPUs (Intel Xeon), summing to 4.4 min.", "r²SCAN+SOC single point with band energies, 2 runs (22 atoms, 16 k-points): 2.6 min (bands at 15 k-points) and 10 min (with a search for the band edges over many further k-points) on 16 vCPUs (Intel Xeon).", "Together these used 6.7 vCPU-hours."]}}